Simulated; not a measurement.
{"formula": "BaNi2Ge2", "space_group": "Pnma", "property": "surface energy and work function", "of": {"face": "(0 1 0)", "termination": "half a plane of Ba, with Ge at 2.00 Å beneath it as cut"}, "method": {"name": "r²SCAN on a slab", "program": "dft", "known_error": "In our r²SCAN tests, work functions were 0.2 eV too low on average and up to 0.7 (37 faces of 16 crystals), and five elements' mean surface energies within 21% of measurement; compounds' are untested."}, "notes": ["The slab has no spin, so any moment that Ni would take up at the face is left out.", "The surface stress is rough: in our test on one face of a metal, it went from 0.8 to 1.9 N/m with the mesh and the thickness.", "The cut leaves half of one plane on each side, and a face that ends in a whole plane can have very different values.", "The cut breaks 28.2 Ba–Ge (3.34 to 3.89 Å), 14.1 Ba–Ni (3.37 to 3.75 Å) and 5.6 Ba–Ba (4.15 Å) bonds per nm², for the two new faces together.", "The slab is bare and stoichiometric. A learned potential (PET-OMat) chose its cut and starting positions, from which r²SCAN relaxed it. A reconstruction may have been missed, and no other thickness was tried."], "structure": {"cell": {"a": 8.301, "b": 11.578, "c": 4.265}, "sites": [["Ba", "4c", 0.1407, 0.25, 0.2429], ["Ni", "8d", 0.1451, 0.5018, 0.8468], ["Ge", "8d", 0.0988, 0.5774, 0.3376]], "relaxed_in": "r²SCAN", "starting_structure": "a calculated one from the Open Quantum Materials Database", "slab": {"atoms": 40, "thickness_A": 11.6, "surface_cell": {"a": 8.3, "b": 8.53, "gamma": 90.0}}}, "values": {"surface_energy_J_per_m2": 0.76, "work_function_eV": 1.34, "tensile_surface_stress_averaged_over_directions_N_per_m": 0.6, "outer_atoms_move_out_from_slab_middle_A": {"Ba": -0.36}}, "ground_state": {"method": "r²SCAN", "program": "dft", "energy_above_hull_meV_per_atom": 0, "magnetic_order": "none"}, "run_times": {"this_property": ["The learned potential PET-OMat, first guess at the structure, which DFT may not use (20 atoms): 11 s on 4 vCPUs (AMD EPYC).", "The learned potential PET-OMat, screening and relaxations of candidate slabs, 3 runs (at most 112 atoms): from 76 s (1 face) to 4.5 min (13 faces) on 16 vCPUs (AMD EPYC), summing to 7.7 min.", "r²SCAN relaxation in a fixed cell, 3 runs (40 atoms, cell with vacuum): from 49 s (36 k-points, 4 steps) to 87 s (27 k-points, 5 steps) on 16 vCPUs (AMD EPYC), summing to 3.3 min.", "r²SCAN single point, 6 runs: from 44 s (20 atoms, 520 k-points) to 1.8 min (40 atoms, 294 k-points) on 16 vCPUs, summing to 6.6 min.", "Together these used 4.7 vCPU-hours.", "These runs were for 3 cuts of its faces together."]}}